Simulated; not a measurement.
{"formula": "Sr4NiGa3", "space_group": "Pmm2", "property": "optical response and colour of a metal", "method": {"name": "r²SCAN", "program": "dft", "known_error": "In our tests on 21 metals, its reflectance near 633 nm missed the measured one by 4 percentage points in the median, but by 19 to 28 in copper, TiN and AuAl₂, and in an earlier test by 38 in VN."}, "notes": ["The spectrum is that of independent particles, without local fields or spin–orbit coupling. The free electrons' damping isn't calculated, but taken as 0.1 eV. The transitions between bands are smeared by 0.1 eV, and their lifetimes, which would smooth peaks and dips, are left out.", "A reflectance is a flat surface's at normal incidence, and the colour is that of its mirror reflection in daylight. They and ε are means over polarisations. The film is free-standing and has that mean ε, and the sunlight is AM1.5G. The sphere is far smaller than the wavelength, and a value for a range is a mean over photon energy.", "The lowest plasmon is taken as the first energy at which ε₁ rises through zero with an ε₂ under 2, or under 5 if that zero is sharp. The strongest peak of energy loss can lie far higher. Over 8 eV ε₁ often grazes zero, so the plasmon can be many eV wide, and another zero could have counted. Its energy hasn't been tested against measurement."], "values": {"unscreened_plasma_energy_of_free_electrons_eV": 2.64, "least_unscreened_plasma_energy_over_polarisations_eV": 1.81, "polarisation_of_plasmon_and_onset": "along a", "lowest_plasmon_eV": 10.48, "interband_onset_eV": null, "reflectance_percent": {"450 nm": 45, "550 nm": 46, "633 nm": 52, "650 nm": 53}, "permittivity_at_633_nm": {"ε1": -3.6, "ε2": 11}, "interband_ε2": {"0.5 eV": 56, "0.75 eV": 33, "1 eV": 19, "1.25 eV": 16, "1.5 eV": 18, "2 eV": 11, "3 eV": 6.0, "5 eV": 4.0}, "plasmonic_quality_−ε1/ε2_at_633_nm": 0.32, "colour_CIELAB": {"L*": 75, "a*": 2, "b*": 2, "C*": 3}, "sunlight_absorbed_by_an_opaque_piece_percent": 46, "daylight_through_a_10_nm_film_percent": 40, "width_of_hyperbolic_range_eV": 0.0, "absorption_of_a_small_sphere_in_water_um2_per_um3": {"400 to 700 nm": 28, "700 to 1350 nm": 7.9}, "mean_interband_ε2_from_800_to_2500_nm": 25}, "structure": {"cell": {"a": 4.37, "b": 4.751, "c": 11.526}, "sites": [["Sr", "1a", 0, 0, 0], ["Sr", "1b", 0, 0.5, 0.4899], ["Sr", "1c", 0.5, 0, 0.712], ["Sr", "1d", 0.5, 0.5, 0.2105], ["Ni", "1a", 0, 0, 0.314], ["Ga", "1b", 0, 0.5, 0.7949], ["Ga", "1c", 0.5, 0, 0.398], ["Ga", "1d", 0.5, 0.5, 0.9153]], "relaxed_in": "r²SCAN", "starting_structure": "a calculated one from the Alexandria database"}, "ground_state": {"method": "r²SCAN", "program": "dft", "energy_above_hull_meV_per_atom": 56, "magnetic_order": "none"}, "notes_on_the_results": {"notes": ["The free electrons' plasma energy is 2.64 eV (3.1 along a, 2.8 along b and 1.8 along c). The plasmon is given for light polarised along a, where the crystal conducts best. That polarisation's ε₁ first rises through zero at 4.45 eV, but with an ε₂ of 3.6 that is too damped to count as a plasmon. With such a loss a zero counts only if its width is under a fifth of its energy, and this one's width is more than that energy. The lowest zero that is sharp, or has little loss, is the plasmon at 10.48 eV.", "For light polarised along a, the ε₂ of the transitions between bands is already over 1 at 0.3 eV, the lowest energy that is looked at, so no onset is given. A clear window, in which it stays under 1 just above the plasmon, is looked for only where the plasmon lies under 5 eV.", "At 633 nm, by axis, ε is −8.3 + 10i along a, −1.2 + 8.9i along b and −1.1 + 14i along c. Depending on the polarisation, it reflects 64% along a, 43% along b and 50% along c, a contrast of 20 points by the unrounded values.", "Between 0.5 and 5 eV, a small sphere of it in water absorbs with its most prominent peak at 3.80 eV, where its cross-section for each volume is 75 μm² per μm³ and ε is −2.1 + 2.9i for the polarisation that absorbs most. By 5 eV that cross-section has risen further, to 94. The sphere's plasmon needs ε₁ near −3.5 and a small ε₂.", "From 2.93 eV to 5.74 eV, ε₁ is negative for one polarisation and positive for another, and that is the widest of several such stretches. But to count as hyperbolic it has to be larger in size than ε₂ in both, and no such range is 0.05 eV wide. Within that stretch it comes nearest at 3.44 eV, where ε is −3.5 + 3.7i along a, 2.9 + 5.3i along b and 0.90 + 5.6i along c."]}, "run_times": {"this_property": ["r²SCAN single point with independent-particle optics (8 atoms, 252 k-points, 126-point k-mesh for the optics, 140 bands, k·p interpolation between the k-points): 1.7 min on 4 vCPUs (AMD EPYC)."]}}